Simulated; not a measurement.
{"formula": "BiGa2CrO6", "space_group": "C2/c", "property": "magnetic ordering temperature, exchange couplings and magnons", "method": {"name": "r²SCAN+U (U = 1 eV on Cr) fit to collinear orders' energies, with a classical Monte Carlo", "program": "The DFT code and UppASD 6.0.2", "known_error": "On oxides and fluorides with a U it was mostly too low, and came within a quarter of the measured ordering temperature for 7 of 9 in our first test but only 1 of 11 in a second, where it gave 0.1 to 2 times the measured one, and it was far too high for a ferromagnetic iodide."}, "notes": ["The couplings are from the energies of collinear orders, with the relaxed crystal held. 16 runs were made, in cells of up to 40 atoms. The k-meshes have 20 to 40 points.", "The magnons are from linear spin-wave theory without anisotropy.", "The Curie–Weiss temperature is much rougher than an ordering temperature, and can have the wrong sign where couplings compete.", "A coupling's neighbours are the number of such pairs that an atom of its first site has, on average.", "With the same couplings, quantum spins S would have mean-field and Curie–Weiss temperatures (S + 1)/S times as large as these classical ones.", "With a U the couplings and magnons may still be too strong. Classical spins order too low, which can hide that in the temperature.", "The values leave out spin–orbit coupling.", "The remaining notes are on the crystal's structure and ground state.", "In our tests on oxides, the gap in r²SCAN with a U missed measured ones by 0.5 eV on average, and was about as often too wide as too narrow.", "r²SCAN+U can choose the wrong magnetic order, or give one to a crystal that really has none."], "structure": {"cell": {"a": 9.449, "b": 9.845, "c": 5.391, "beta": 96.79}, "sites": [["Bi", "4e", 0, 0.1133, 0.25], ["Ga", "8f", 0.1855, 0.4068, 0.3105], ["Cr", "4e", 0, 0.7082, 0.25], ["O", "8f", 0.102, 0.2788, 0.0914], ["O", "8f", 0.1254, 0.1439, 0.6371], ["O", "8f", 0.1405, 0.4311, 0.6374]], "relaxed_in": "r²SCAN+U (U = 1 eV on Cr)", "starting_structure": "a calculated one from the Alexandria database"}, "values": {"neel_temperature_K": 6.4, "mean_field_temperature_K": 9.1, "curie_weiss_temperature_K": -0.86, "model_keeps_the_order": true, "magnon_bandwidth_meV": 2.3, "fastest_magnon_speed_km_per_s": 0.7, "slowest_magnon_speed_km_per_s": 0.35, "mean_spins_with_what_they_induce_μB": {"Cr": 3.0}, "chief_couplings": [{"pair": "Cr–Cr", "distance_Å": 4.91, "neighbours": 2, "spins": "opposed", "J_meV": 0.07}, {"pair": "Cr–Cr", "distance_Å": 5.22, "neighbours": 2, "spins": "opposed", "J_meV": -0.02}, {"pair": "Cr–Cr", "distance_Å": 5.39, "neighbours": 2, "spins": "parallel", "J_meV": 0.33}, {"pair": "Cr–Cr", "distance_Å": 5.77, "neighbours": 2, "spins": "opposed", "J_meV": -0.29}, {"pair": "Cr–Cr", "distance_Å": 6.35, "neighbours": 2, "spins": "opposed", "J_meV": -0.39}, {"pair": "Cr–Cr", "distance_Å": 6.82, "neighbours": 4, "spins": "parallel", "J_meV": 0.1}, {"pair": "Cr–Cr", "distance_Å": 8.34, "neighbours": 4, "spins": "parallel", "J_meV": 0.0}]}, "ground_state": {"method": "r²SCAN+U", "program": "dft", "energy_above_hull_meV_per_atom": 99, "magnetic_order": "antiferromagnetic"}, "notes_on_the_results": {"notes": ["They are fitted to E = −Σ J e·e over pairs of unit vectors, so a positive J favours parallel spins. There are 7 couplings, out to 8.3 Å, which take in those of longer bonds. The fit misses the energies by 0.01 meV per spin, where those energies span 1.8 meV per spin.", "All of one atom's couplings add up to: Cr +2.35 meV. In such a sum each counts as positive where it favours this order. In the model, parallel spins lie 1.3 meV per spin above this order, with the structure held.", "In the model this order is stable against every small turn, so no spiral, canting or other order lies lower."]}, "run_times": {"this_property": ["r²SCAN+U single point, 2 runs (20 atoms, 40 k-points, spin-polarised): 16 to 27 s each on 4 vCPUs (AMD EPYC).", "r²SCAN+U single point, 14 runs (40 atoms, spin-polarised): from 12 s (20 k-points) to 21 s (24 k-points) on 16 vCPUs (AMD EPYC), summing to 3.8 min.", "UppASD, classical Heisenberg Monte Carlo temperature scan with the model's ground state and spin waves (2 spins and 18 couplings per cell, supercells of some thousands of spins): 15 s on 16 vCPUs (Intel Xeon).", "Together these used 67 vCPU-minutes."]}}